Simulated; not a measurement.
{"material": "amorphous SiO₂/largely crystalline HfO₂ with an oxide layer of 50% Sc and 50% Sr", "family": "dipole layers between amorphous silica and largely crystalline hafnia", "design": {"dopant": "Sr", "codopant": "Sc", "share": 50}, "added_cations_1e14_per_cm2": {"Sc": 3.63, "Sr": 3.63}, "method": "Learned potentials made this structure. NEP89 quenched the two films, and PET-MAD relaxed them, and then, with every mass set to 25 u, melted the middle of the stack at 5000 K, held it at 3200 K for 4.5 ps, cooled it to 1400 K in 9 ps and then to 100 K, and relaxed it. r²SCAN at 500 eV (PAW, Γ point, dipole correction) then relaxed it for up to 12 steps, towards 0.12 eV/Å. Atoms tagged 0 stayed where the potentials put them, and those tagged 2 moved as one body. The undoped stacks' and crystalline oxides' values were calculated beforehand in the DFT code, with the same PAW files. A threshold shift is the vacuum step of a blank, which is the same stack with a layer of HfO₂, less this stack's.", "check_against_measurements": "This method missed its check: for six elements, differences between mean shifts were 0.32 V off, where 0.25 was allowed and predicting no change gives 0.44. That supports a large change's direction, and not its size. The other quantities are unchecked. Measured with Sc alone, in other stacks: −0.05 V for a whole film of its oxide, with fixed charge taken out (Adachi et al., ECS Transactions 11(4), 157, 2007). Measured with Sr alone, in other stacks: the most negative of five caps of unknown dose (Kirsch et al., Applied Physics Letters, 2008), whose shifts were 0.25 to 0.6 V in size (Sivasubramani et al., VLSI Symposium 2007).", "limits": "There is no silicon channel, gate metal or fixed charge, and the layer was put at the interface by hand. The potentials have no explicit long-range electrostatics. PET-MAD's energies favour large dipoles more than r²SCAN's do, so it probably exaggerates differences between layers. The slab's free faces can set its gap. The melt's height is fixed by an assumed volume for each oxide, which the added thickness mostly repeats.", "note": "This is one small glass. Its step scatters from glass to glass by 0.6 to 1.2 V, depending on the layer, so only the mean of many is a prediction. A state's shares are as the DFT code divides it among the atoms, and another division would give other shares.", "zero_of_the_shifts": "The blank only adds HfO₂ to HfO₂, which should shift nothing, yet its vacuum step lies 0.26 ± 0.05 V from that of the stack with no layer, for an unknown cause. So the zero of these shifts is unsure by about that much, and those from the blank were mostly more negative than the measured ones.", "threshold_shift_of_all_cells_V": {"mean": -0.715, "standard_error": 0.079, "cells": 128, "mean_from_the_stack_with_no_layer": -0.45}, "r2SCAN": {"vacuum_step_hafnia_less_silica_eV": 0.033, "slab_gap_eV": 3.954, "highest_filled_state_shares": {"Si": 0.0, "O": 0.95, "Hf": 0.04, "Sr": 0.0, "Sc": 0.0}, "lowest_empty_state_shares": {"Si": 0.22, "O": 0.68, "Hf": 0.01, "Sr": 0.06, "Sc": 0.03}, "threshold_shift_V": -1.512, "largest_force_left_eV_per_angstrom": 0.44, "dopants": {"Sc": {"effective_coordination_number": 4.8, "oxygen_bond_angstrom": 2.066, "share_of_its_oxygens_on_Si": 0.24, "share_of_its_oxygens_on_Hf": 0.71}, "Sr": {"effective_coordination_number": 4.87, "oxygen_bond_angstrom": 2.522, "share_of_its_oxygens_on_Si": 0.39, "share_of_its_oxygens_on_Hf": 0.56}}, "Si_O_Si_bridges": 45, "oxygens_on_one_Si": 6, "O_O_bonds": 0}, "structure_from_the_learned_potentials": {"cell_angstrom": [10.5, 10.5, 29.0], "elements": "Si O Si O O O O O O Si O O Si O O O Si O O O Si O O O Si O O O O O Si O Si Si Si Si Si Si O O O O O Si Si O O O Si O O Si O Si Si O O Si O Si O O O O Si O O O O O Si O O Hf O O O O O O O O Hf Hf O Hf O O Hf O O O O O O O O O Hf Hf Hf Hf Hf Hf Hf O Hf O O O O O Hf Hf Hf Hf O O O Hf O O O Hf O O O Hf O O O O O Hf Hf O O O O Hf O Hf O O O O Sr Sc Sr O Sc O O O O Sc O O O Sr Sc Sr", "tags": "001010011000010001111111000001010000111000110110110101100110010001101110211221221112112121212112221212111221111211212211222211222212122112121221111111111111111111", "positions_angstrom": [[4.132, 8.754, 6.109], [2.688, 8.373, 5.407], [10.206, 8.731, 13.267], [7.721, 10.191, 6.47], [0.017, 8.831, 14.878], [3.812, 10.216, 6.717], [1.936, 1.716, 6.228], [3.918, 3.289, 10.313], [4.423, 9.33, 12.248], [5.612, 3.394, 6.821], [0.353, 2.418, 8.317], [10.269, 0.332, 6.824], [8.254, 7.881, 8.645], [9.453, 2.914, 10.467], [8.756, 3.938, 8.08], [3.432, 5.638, 8.527], [9.342, 2.672, 8.911], [1.856, 1.464, 10.924], [2.377, 5.708, 12.731], [6.505, 2.598, 10.812], [4.697, 8.361, 10.899], [6.225, 5.032, 10.308], [10.417, 4.842, 11.996], [1.473, 6.335, 10.277], [0.407, 1.832, 6.779], [3.043, 1.366, 8.497], [9.001, 9.326, 8.627], [4.945, 4.82, 6.398], [0.233, 7.231, 5.729], [0.408, 7.468, 12.495], [9.237, 6.753, 6.167], [5.861, 9.426, 10.363], [8.638, 3.799, 6.453], [2.546, 6.866, 9.152], [3.883, 5.871, 6.972], [1.753, 7.31, 6.255], [1.076, 6.088, 11.892], [6.76, 2.463, 12.427], [4.376, 0.948, 10.798], [9.83, 2.774, 5.952], [2.514, 5.866, 6.077], [5.71, 3.415, 8.425], [0.285, 2.348, 12.748], [1.175, 0.979, 12.393], [7.04, 8.724, 6.251], [3.476, 8.003, 9.916], [0.222, 10.139, 12.492], [8.46, 1.379, 8.433], [5.549, 3.612, 9.991], [8.31, 2.998, 12.752], [4.424, 7.41, 6.997], [7.676, 7.152, 13.744], [5.634, 8.903, 5.447], [6.814, 6.354, 11.02], [9.733, 3.36, 11.982], [9.16, 6.843, 7.79], [8.917, 5.226, 5.74], [3.219, 1.766, 10.063], [7.811, 7.199, 10.042], [3.354, 1.25, 6.928], [6.888, 8.104, 7.773], [8.574, 8.497, 13.208], [7.098, 3.296, 6.156], [4.581, 2.198, 6.417], [8.854, 0.055, 7.583], [2.36, 0.928, 13.452], [6.49, 0.741, 12.511], [1.863, 7.658, 7.874], [7.558, 6.154, 12.419], [5.395, 7.037, 11.407], [5.405, 10.492, 11.538], [8.114, 7.74, 5.504], [9.364, 1.54, 23.538], [7.273, 1.515, 18.1], [8.304, 5.001, 19.96], [6.555, 1.538, 23.589], [9.365, 5.042, 23.536], [0.622, 10.037, 17.872], [1.625, 3.289, 21.777], [4.12, 8.539, 23.54], [8.56, 10.348, 18.228], [0.351, 5.124, 19.5], [2.15, 8.556, 17.872], [0.159, 10.287, 23.165], [8.447, 3.393, 17.874], [4.369, 3.299, 19.459], [4.115, 1.545, 23.534], [6.008, 6.748, 17.883], [7.992, 1.54, 22.066], [5.602, 1.579, 19.432], [4.156, 6.788, 21.58], [3.161, 6.633, 17.809], [9.371, 8.541, 23.539], [5.603, 4.981, 19.685], [4.394, 1.206, 15.458], [4.112, 5.042, 23.54], [6.554, 5.038, 23.59], [4.15, 3.296, 21.58], [7.099, 5.032, 18.325], [5.409, 6.789, 23.165], [7.184, 8.486, 18.158], [2.744, 5.04, 22.064], [9.721, 3.302, 19.479], [9.819, 6.867, 19.528], [4.454, 6.752, 19.404], [6.875, 3.29, 21.776], [0.162, 6.789, 23.161], [0.63, 3.25, 17.936], [0.342, 1.482, 19.664], [8.249, 1.737, 19.899], [0.621, 7.171, 17.835], [9.401, 3.288, 21.582], [1.616, 5.14, 17.873], [1.75, 1.529, 18.164], [7.992, 5.04, 22.065], [4.56, 10.31, 19.382], [9.404, 10.288, 21.581], [1.306, 5.04, 23.587], [8.563, 6.556, 17.886], [9.939, 10.152, 19.632], [1.305, 1.538, 23.593], [6.561, 8.541, 23.591], [6.878, 10.288, 21.773], [5.405, 3.29, 23.163], [5.599, 8.55, 19.588], [6.079, 10.228, 17.708], [6.88, 6.791, 21.779], [5.412, 10.288, 23.164], [1.628, 10.29, 21.777], [4.155, 10.286, 21.582], [8.313, 8.424, 19.874], [9.405, 6.791, 21.579], [3.173, 3.191, 17.769], [2.748, 8.54, 22.065], [2.741, 1.54, 22.066], [3.05, 1.611, 19.92], [3.062, 4.994, 19.862], [1.631, 6.791, 21.771], [0.411, 8.489, 19.986], [0.155, 3.288, 23.166], [3.19, 10.487, 17.902], [7.997, 8.54, 22.066], [1.312, 8.538, 23.588], [3.124, 8.521, 19.726], [5.683, 3.139, 13.342], [8.571, 6.265, 14.771], [6.408, 10.136, 15.017], [4.521, 3.074, 16.151], [3.302, 3.473, 13.078], [3.774, 4.487, 15.177], [2.696, 0.226, 15.35], [8.228, 1.19, 16.098], [6.262, 7.697, 14.288], [0.536, 5.292, 16.194], [5.932, 3.389, 17.618], [9.75, 6.969, 16.139], [2.79, 8.759, 15.957], [1.184, 1.305, 16.142], [8.273, 8.683, 16.373], [3.854, 6.81, 14.666], [9.581, 10.21, 16.376], [9.937, 3.164, 15.715]]}, "structure_after_r2SCAN": {"cell_angstrom": [10.5, 10.5, 29.0], "elements": "Si O Si O O O O O O Si O O Si O O O Si O O O Si O O O Si O O O O O Si O Si Si Si Si Si Si O O O O O Si Si O O O Si O O Si O Si Si O O Si O Si O O O O Si O O O O O Si O O Hf O O O O O O O O Hf Hf O Hf O O Hf O O O O O O O O O Hf Hf Hf Hf Hf Hf Hf O Hf O O O O O Hf Hf Hf Hf O O O Hf O O O Hf O O O Hf O O O O O Hf Hf O O O O Hf O Hf O O O O Sr Sc Sr O Sc O O O O Sc O O O Sr Sc Sr", "tags": "001010011000010001111111000001010000111000110110110101100110010001101110211221221112112121212112221212111221111211212211222211222212122112121221111111111111111111", "positions_angstrom": [[4.132, 8.754, 6.109], [2.688, 8.373, 5.407], [10.412, 8.672, 12.909], [7.721, 10.191, 6.47], [0.522, 8.728, 14.411], [3.812, 10.216, 6.717], [1.936, 1.716, 6.228], [3.803, 3.432, 10.203], [4.395, 9.446, 12.295], [5.612, 3.394, 6.821], [0.353, 2.418, 8.317], [10.269, 0.332, 6.824], [8.254, 7.881, 8.645], [9.361, 2.857, 10.47], [8.756, 3.938, 8.08], [3.432, 5.638, 8.527], [9.342, 2.672, 8.911], [1.733, 1.615, 10.729], [2.45, 5.583, 12.551], [6.342, 2.955, 10.95], [4.659, 8.452, 10.953], [5.998, 5.293, 10.118], [10.463, 4.762, 11.908], [1.459, 6.166, 10.117], [0.407, 1.832, 6.779], [3.043, 1.366, 8.497], [9.001, 9.326, 8.627], [4.945, 4.82, 6.398], [0.233, 7.231, 5.729], [0.534, 7.412, 12.116], [9.237, 6.753, 6.167], [5.714, 9.577, 10.338], [8.638, 3.799, 6.453], [2.546, 6.866, 9.152], [3.883, 5.871, 6.972], [1.753, 7.31, 6.255], [1.147, 5.957, 11.729], [6.716, 2.608, 12.491], [4.281, 1.146, 10.88], [9.83, 2.774, 5.952], [2.514, 5.866, 6.077], [5.71, 3.415, 8.425], [0.241, 2.27, 12.694], [1.176, 0.975, 12.162], [7.04, 8.724, 6.251], [3.445, 7.97, 10.006], [0.267, 10.114, 12.123], [8.46, 1.379, 8.433], [5.414, 3.806, 9.942], [8.29, 3.044, 12.76], [4.424, 7.41, 6.997], [7.993, 7.005, 13.575], [5.634, 8.903, 5.447], [6.765, 6.425, 10.972], [9.702, 3.335, 11.961], [9.16, 6.843, 7.79], [8.917, 5.226, 5.74], [3.162, 1.902, 10.014], [7.792, 7.279, 10.05], [3.354, 1.25, 6.928], [6.888, 8.104, 7.773], [8.787, 8.396, 12.981], [7.098, 3.296, 6.156], [4.581, 2.198, 6.417], [8.854, 0.055, 7.583], [2.446, 0.895, 13.096], [6.464, 0.901, 12.416], [1.863, 7.658, 7.874], [7.596, 6.023, 12.268], [5.461, 7.214, 11.535], [5.308, 10.64, 11.539], [8.114, 7.74, 5.504], [10.356, 1.304, 23.053], [8.075, 1.306, 17.706], [9.257, 4.788, 19.456], [7.547, 1.301, 23.103], [10.357, 4.806, 23.051], [1.312, 9.771, 17.323], [2.617, 3.052, 21.292], [5.112, 8.302, 23.054], [9.291, 10.118, 17.793], [1.298, 4.891, 18.895], [2.842, 8.312, 17.538], [1.151, 10.05, 22.68], [9.232, 3.145, 17.446], [5.231, 3.07, 18.998], [5.107, 1.308, 23.049], [6.79, 6.501, 17.431], [8.984, 1.303, 21.58], [6.479, 1.365, 18.986], [5.148, 6.552, 21.094], [3.915, 6.459, 17.328], [10.363, 8.304, 23.054], [6.541, 4.72, 19.244], [4.822, 1.06, 15.037], [5.104, 4.806, 23.055], [7.546, 4.802, 23.105], [5.142, 3.059, 21.094], [7.926, 4.802, 17.864], [6.401, 6.553, 22.68], [7.985, 8.241, 17.774], [3.736, 4.804, 21.578], [10.641, 3.114, 18.979], [10.73, 6.566, 18.996], [5.269, 6.491, 18.927], [7.867, 3.053, 21.291], [1.154, 6.553, 22.676], [1.448, 3.053, 17.33], [1.221, 1.26, 19.125], [9.183, 1.492, 19.429], [1.374, 6.874, 17.16], [10.393, 3.052, 21.097], [2.39, 4.902, 16.956], [2.604, 1.318, 17.657], [8.984, 4.803, 21.58], [5.378, 10.074, 18.912], [10.396, 10.051, 21.096], [2.297, 4.803, 23.102], [9.34, 6.354, 17.433], [10.771, 9.92, 19.106], [2.297, 1.302, 23.107], [7.553, 8.304, 23.106], [7.87, 10.052, 21.288], [6.396, 3.053, 22.678], [6.472, 8.321, 19.166], [6.813, 9.999, 17.277], [7.872, 6.554, 21.294], [6.404, 10.051, 22.678], [2.62, 10.053, 21.292], [5.147, 10.05, 21.097], [9.268, 8.2, 19.399], [10.397, 6.554, 21.094], [4.029, 2.807, 17.363], [3.739, 8.304, 21.58], [3.733, 1.303, 21.581], [3.956, 1.346, 19.464], [4.054, 4.777, 19.423], [2.623, 6.555, 21.286], [1.378, 8.236, 19.31], [1.147, 3.052, 22.68], [3.908, 10.179, 17.502], [8.989, 8.303, 21.581], [2.304, 8.301, 23.103], [4.012, 8.264, 19.299], [5.742, 3.245, 13.579], [9.0, 6.076, 14.414], [6.95, 9.948, 14.804], [5.187, 2.925, 15.651], [3.138, 3.435, 13.222], [3.787, 4.4, 15.343], [3.181, -0.042, 14.814], [8.855, 0.968, 15.668], [6.636, 7.558, 14.222], [1.053, 5.039, 15.486], [6.687, 3.201, 17.05], [10.376, 6.779, 15.65], [3.332, 8.571, 15.502], [1.814, 1.087, 15.696], [8.93, 8.472, 15.933], [4.387, 6.707, 14.538], [10.248, 10.006, 15.942], [10.456, 2.877, 15.336]]}, "run_times": ["melt and quench of 2 cells with the learned potential PET-MAD, 64 runs (162 atoms): 1,805 to 4,701 s each on 4 vCPUs (AMD EPYC, Intel Xeon).", "r²SCAN relaxation, 128 runs (162 atoms): 118 to 1,779 s each on 16 vCPUs (AMD EPYC, Intel Xeon).", "HSE06 single point, 4 runs (162 atoms): 430 to 992 s each on 16 vCPUs (AMD EPYC, Intel Xeon)."]}